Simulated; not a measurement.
{"formula": "TiNbB4", "space_group": "I-4m2", "property": "relaxed structure and formation energy", "method": {"name": "r²SCAN", "program": "dft", "known_error": "On alloys and other crystals with few anions or none in our tests, it missed measured formation enthalpies by 0.05 eV per atom and volumes by 1.5% on average. Its competing phases and elements may have used any of our builds. Put on one zero, their energies agreed within 0.13 meV per atom in nine of ten, but about one magnetic run in fifty ended in another state."}, "notes": ["A learned potential took the relaxation's first steps, and DFT finished it. No distortion of lower symmetry was looked for, except any that an order of spins or orbitals brings, so the crystal may be unstable against one.", "The hull is built from a list of measured and predicted phases of these elements, in the same method. Most of those were relaxed by a learned potential and then loosely by DFT, which in a few left the potential's cell as it was.", "In our tests the cohesive energies of 22 transition metals missed by 0.4 eV per atom on average, and a compound carries its elements' errors in proportion.", "The states at the Fermi level are averaged over about 0.1 eV.", "A label such as B1 counts that element's sites, in the structure's order.", "The formation energy is relative to ω-Ti (lower in r²SCAN than its usual form), bcc Nb and α-rhombohedral B."], "values": {"formation_energy_eV_per_atom": -0.931, "energy_above_hull_meV_per_atom": 20, "cohesive_energy_eV_per_atom": 6.91, "band_gap_eV": 0.0, "states_at_fermi_level_per_eV_per_atom": 0.22, "unenhanced_sommerfeld_coefficient_mJ_per_K2_per_mol_of_atoms": 0.52, "density_g_per_cm3": 5.76, "volume_Å3_per_atom": 8.84, "magnetic_order": "none", "dimensions_of_bonding": 3, "is_polar": false, "nearest_neighbours_Å": {"B–B": 1.74, "Ti–B": 2.36, "Nb–B": 2.39}, "neighbours": {"Ti": "12 B (4 at 2.36 and 8 at 2.39 Å), 4 Nb at 3.10 Å and 4 Ti at 3.16 Å", "Nb": "12 B (4 at 2.39 and 8 at 2.41 Å), 4 Ti at 3.10 Å and 4 Nb at 3.16 Å", "B1": "3 B (1 at 1.74 and 2 at 1.81 Å), 2 Nb at 2.39 Å and 4 Ti at 2.39 Å", "B2": "3 B at 1.81 Å, 2 Ti at 2.36 Å and 4 Nb at 2.41 Å"}, "lowest_mixture_of_other_formulas": [{"formula": "Ti2NbB6", "space_group": "P6/mmm", "share_of_atoms": 0.75, "formation_energy_eV_per_atom": -1.011, "structure_is_from": "Alexandria"}, {"formula": "Nb5B12", "space_group": "R-3m", "share_of_atoms": 0.157, "formation_energy_eV_per_atom": -0.719, "structure_is_from": "our own calculations"}, {"formula": "Nb2B3", "space_group": "Cmcm", "share_of_atoms": 0.093, "formation_energy_eV_per_atom": -0.819, "structure_is_from": "the Materials Project"}], "energy_above_that_mixture_meV_per_atom": 16}, "structure": {"cell": {"a": 3.155, "c": 10.66}, "sites": [["Ti", "2a", 0, 0, 0], ["Nb", "2c", 0, 0.5, 0.25], ["B", "4e", 0, 0, 0.4186], ["B", "4f", 0, 0.5, 0.665]], "relaxed_in": "r²SCAN", "before_relaxation": {"source": "a calculated one from the Alexandria database", "space_group": "I-4m2", "cell": {"a": 3.168, "c": 10.704}, "sites": [["Ti", "2a", 0, 0, 0], ["Nb", "2c", 0, 0.5, 0.25], ["B", "4e", 0, 0, 0.4187], ["B", "4f", 0, 0.5, 0.6647]]}}, "notes_on_the_results": {"notes": ["The crystal lies 20 meV per atom above another structure of this formula, one from the Materials Project in space group P6/mmm. That structure has a formation energy of −0.951 eV per atom and 8.9 Å³ per atom, and is listed with 6 atoms in its primitive cell. On its own mesh of k-points, that structure's gap is zero in r²SCAN.", "No lower state came from starting with parallel or opposed spins."]}, "run_times": {"relaxation_and_ground_state": ["The learned potential PET-MAD, first guess at the structure, which DFT may not use (6 atoms): 13 s on 4 vCPUs (AMD EPYC).", "r²SCAN single point, 8 runs: from 4 s (6 atoms, 147 k-points, spin-polarised) to 22 s (12 atoms, 288 k-points, spin-polarised, light settings) on 4 vCPUs (Intel Xeon), summing to 83 s.", "r²SCAN single point (12 atoms, 288 k-points, spin-polarised, light settings): 9 s on 16 vCPUs (Intel Xeon).", "r²SCAN relaxation (6 atoms, 800 k-points, 6 steps): 9 s on 4 vCPUs (Intel Xeon).", "r²SCAN single point with band energies (6 atoms, 800 k-points, bands at 349 k-points): 16 s on 4 vCPUs (Intel Xeon).", "Together these used 10 vCPU-minutes."]}}